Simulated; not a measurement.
{"formula": "LaMgSi2", "space_group": "I4_1/amd", "property": "phonon spectrum", "method": {"name": "harmonic phonons by finite displacements in r²SCAN", "program": "The DFT code for the forces and phonopy 4.13 for the interpolation, with our own scripts for the force constants and sums", "known_error": "In our tests on crystals that r²SCAN makes metals without moments, the entropy at 298 K was typically 2% from the measured one and at worst 13% too low (13 crystals), the highest optical frequency at Γ, without any longitudinal shift, typically 4% and at worst 14% (14), and the zone's boundary wasn't tested."}, "notes": ["The force constants are from frozen waves at 10 distinct wavevectors, on a superlattice that is at least 12 Å across. The softest waves were calculated again with more k-points.", "The electrons are smeared by 0.15 eV, which weakens any anomaly that comes from the Fermi surface.", "The sums over the modes are given whether or not the crystal survives to each temperature, and leave out anharmonicity, thermal expansion and the electrons' part.", "The k-points can move a metal's low modes far: in our tests a denser mesh raised one by half in one metal, and made a large imaginary one real in another.", "An instability that the Fermi surface causes between the calculated wavevectors could be missed, as could a weak one to a uniform strain.", "The Debye temperature is that of a Debye spectrum with the same mean frequency, and can lie far from the usual one, which rests on the sound waves.", "The dispersion's lines are in the reciprocal axes of the conventional cell, and run from Γ up to the wave that doubles the primitive cell.", "Wavevectors q are in the reciprocal axes of the conventional cell."], "caution": "Some of these results are doubtful; see the notes after them.", "values": {"has_imaginary_modes": false, "highest_frequency_cm-1": 449, "optical_frequencies_at_gamma_cm-1": [56, 56, 70, 70, 86, 97, 97, 108, 117, 131, 131, 138, 138, 147, 147, 154, 154, 181, 195, 199, 199, 200, 210, 211, 213, 213, 214, 214, 221, 221, 222, 222, 256, 265, 302, 312, 312, 314, 314, 390, 390, 422, 424, 445, 449], "frequencies_at_zone_boundary_cm-1": {"q = (0, 0, 1)": [32, 32, 33, 33, 55, 55, 83, 83, 91, 91, 114, 114, 130, 130, 139, 139, 147, 147, 154, 154, 183, 183, 199, 199, 210, 210, 212, 212, 214, 214, 221, 221, 222, 222, 226, 226, 290, 290, 312, 312, 313, 313, 390, 390, 423, 423, 445, 445], "q = (1/2, 1/2, 0)": [93, 93, 102, 102, 102, 102, 111, 111, 115, 115, 118, 118, 118, 118, 182, 182, 183, 183, 190, 190, 196, 196, 198, 198, 199, 199, 206, 206, 242, 242, 243, 243, 250, 250, 261, 261, 262, 262, 303, 303, 304, 304, 329, 329, 436, 436, 437, 437], "q = (1/2, 0, 1/2)": [97, 102, 102, 104, 105, 106, 108, 109, 111, 111, 122, 125, 146, 166, 166, 166, 173, 178, 182, 184, 184, 187, 189, 190, 192, 199, 199, 213, 215, 215, 216, 243, 247, 251, 257, 268, 270, 274, 289, 302, 304, 313, 313, 389, 418, 433, 434, 441]}, "dispersion_cm-1": {"(ζ, 0, 0)": {"ζ = 0": [0, 0, 0, 56, 56, 70, 70, 86, 97, 97, 108, 117, 131, 131, 138, 138, 147, 147, 154, 154, 181, 195, 199, 199, 200, 210, 211, 213, 213, 214, 214, 221, 221, 222, 222, 256, 265, 301, 312, 312, 314, 314, 391, 391, 422, 424, 445, 449], "ζ = 1/2": [97, 101, 102, 104, 105, 106, 108, 109, 111, 112, 122, 125, 146, 166, 166, 166, 173, 177, 182, 184, 184, 187, 190, 190, 192, 199, 199, 213, 215, 215, 216, 243, 247, 251, 258, 267, 270, 274, 289, 302, 304, 313, 313, 389, 418, 433, 434, 441], "ζ = 1": [32, 32, 33, 33, 55, 55, 83, 83, 91, 91, 114, 114, 130, 130, 139, 139, 147, 147, 154, 154, 183, 183, 199, 199, 210, 210, 212, 212, 214, 214, 221, 221, 222, 222, 226, 226, 290, 290, 312, 312, 313, 313, 390, 390, 423, 423, 445, 445]}, "(ζ, ζ, 0)": {"ζ = 0": [0, 0, 0, 56, 56, 70, 70, 86, 97, 97, 108, 117, 131, 131, 138, 138, 147, 147, 154, 154, 181, 195, 199, 199, 200, 210, 211, 213, 213, 214, 214, 221, 221, 222, 222, 256, 265, 301, 312, 312, 314, 314, 391, 391, 422, 424, 445, 449], "ζ = 1/4": [78, 88, 89, 94, 95, 98, 103, 106, 110, 113, 116, 117, 139, 140, 163, 165, 165, 168, 174, 182, 191, 192, 192, 198, 201, 202, 207, 208, 216, 219, 227, 227, 243, 247, 247, 258, 261, 278, 280, 280, 313, 328, 366, 371, 429, 430, 439, 441], "ζ = 1/2": [93, 93, 102, 102, 102, 102, 111, 111, 115, 115, 118, 118, 118, 118, 182, 182, 183, 183, 190, 190, 196, 196, 198, 198, 199, 199, 206, 206, 242, 242, 243, 243, 250, 250, 261, 261, 262, 262, 303, 303, 304, 304, 329, 329, 436, 436, 437, 437]}, "(0, 0, ζ)": {"ζ = 0": [0, 0, 0, 56, 56, 70, 70, 86, 97, 97, 108, 117, 131, 131, 138, 138, 147, 147, 154, 154, 181, 195, 199, 199, 200, 210, 211, 213, 213, 214, 214, 221, 221, 222, 222, 256, 265, 301, 312, 312, 314, 314, 391, 391, 422, 424, 445, 449], "ζ = 1/2": [16, 16, 29, 47, 47, 76, 77, 77, 95, 95, 111, 116, 131, 131, 138, 138, 147, 147, 154, 154, 182, 188, 199, 199, 209, 210, 212, 213, 213, 214, 214, 221, 221, 222, 222, 243, 277, 299, 312, 312, 314, 314, 390, 390, 423, 424, 445, 448], "ζ = 1": [32, 32, 33, 33, 55, 55, 83, 83, 91, 91, 114, 114, 130, 130, 139, 139, 147, 147, 154, 154, 183, 183, 199, 199, 210, 210, 212, 212, 214, 214, 221, 221, 222, 222, 226, 226, 290, 290, 312, 312, 313, 313, 390, 390, 423, 423, 445, 445]}}, "density_of_states": {"bin_width_cm-1": 25, "percent_of_modes": [0, 0, 2, 7, 16, 3, 8, 14, 12, 8, 7, 4, 5, 1, 1, 2, 1, 7]}, "mean_frequency_cm-1": 212, "mean_frequency_by_element_cm-1": {"La": 110, "Mg": 219, "Si": 260}, "debye_temperature_of_the_mean_frequency_K": 407, "widest_gap_cm-1": 27, "branch_groups": [{"branches": 44, "range_cm-1": [0, 391], "kinetic_energy_percent": {"Si": 46, "La": 27, "Mg": 27}}, {"branches": 4, "range_cm-1": [418, 449], "kinetic_energy_percent": {"Si": 99}}], "zero_point_energy_meV_per_atom": 39.5, "vibrational_free_energy_meV_per_atom": {"50 K": 39, "100 K": 37, "200 K": 22, "298 K": -3, "600 K": -120, "1000 K": -334}, "vibrational_entropy_J_per_K_mol_atoms": {"50 K": 2.0, "100 K": 8.0, "200 K": 19.8, "298 K": 28.4, "600 K": 44.9, "1000 K": 57.4}, "isochoric_heat_capacity_J_per_K_mol_atoms": {"50 K": 4.9, "100 K": 13.0, "200 K": 20.3, "298 K": 22.6, "600 K": 24.3, "1000 K": 24.7}, "isochoric_specific_heat_at_298_K_J_per_g_K": 0.411, "mean_on_site_force_constant_N_per_m": {"La": 106, "Mg": 74, "Si": 128}, "rms_displacement_along_one_axis_at_298_K_Å": {"La": 0.074, "Mg": 0.096, "Si": 0.083}, "rms_displacement_along_one_axis_at_0_K_Å": {"La": 0.035, "Mg": 0.059, "Si": 0.052}, "rms_displacement_by_axis_at_298_K_Å": {"La": {"c": 0.072, "perpendicular to c": 0.076}, "Mg": {"c": 0.093, "perpendicular to c": 0.098}, "Si": {"c": 0.072, "perpendicular to c": 0.088}}}, "structure": {"origin_choice": 2, "cell": {"a": 4.331, "c": 36.938}, "sites": [["La", "8e", 0, 0.25, 0.2982], ["Mg", "8e", 0, 0.25, 0.125], ["Si", "8e", 0, 0.25, 0.7641], ["Si", "8e", 0, 0.25, 0.8271]], "relaxed_in": "r²SCAN", "starting_structure": "a calculated one from the Materials Project"}, "ground_state": {"method": "r²SCAN", "program": "dft", "energy_above_hull_meV_per_atom": 0, "magnetic_order": "none"}, "notes_on_the_results": {"notes": ["Those differ slightly, which adds to the error of any difference between the runs, and can by itself fail a check.", "The zone's boundary is listed only where a wave doubles the cell. The softest mode there has 66% of its kinetic energy on La and 24% on Si, and moves the atoms mostly perpendicular to c."]}, "run_times": {"this_property": ["r²SCAN single point, 76 runs: from 15 s (16 atoms, 1,024 k-points) to 11 min (64 atoms, 128 k-points) on 16 vCPUs, summing to 5.7 h.", "r²SCAN single point, 5 runs (64 atoms, 128 k-points): 11 to 14 min each on 16 vCPUs (AMD EPYC), summing to 59 min.", "phonopy, phonon spectrum and thermal properties from given force constants (16 atoms): 2 s on 4 vCPUs (Intel Xeon).", "phonopy, phonon density of states from given force constants (16 atoms): 2 s on 4 vCPUs (Intel Xeon).", "phonopy, phonon dispersion from given force constants (16 atoms): 2 s on 4 vCPUs (Intel Xeon).", "Together these used 106 vCPU-hours."]}}